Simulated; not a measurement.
{"material": "Sr on GaSb(001)", "family": "semiconductors under one contact", "design": {"semiconductor": "GaSb", "face": "(001)", "contact": "Sr"}, "name": "Sr on GaSb(001)", "semiconductor": "GaSb", "semiconductor_face": "(001)", "contact": "Sr", "contact_structure": "fcc", "contact_space_group": "Fm-3m", "spin": "none, so any magnetic order is left out", "terminating_element": null, "segregated_element": null, "method": "Periodic cells of alternating semiconductor and contact, each with two interfaces and its own orientation of the contact, which takes the strain. The learned potential PET-MAD chose each cell's endings and arrangement. Our DFT code then relaxed all but the semiconductor's middle in r²SCAN (PAW, 480 eV). A barrier joins r²SCAN's Fermi level to the bulk's HSE06 band edges through the electrostatic potential in that middle, with spin–orbit coupling in the valence edge. It and the interface energy are means of the cell's two interfaces. The interface energy is against the bulk semiconductor and the strained contact, whose strain energy is the learned potential's, at the chemical potentials given, which are in the middle of any range that is left free, and against the pure element for any added atoms. That with no reservoir has each cell at the potentials that favour it least, of those that the two crystals allow. A relaxation has settled once its forces are under 0.12 eV/Å and the next step promises under 0.03 eV, or once they are under 0.35 eV/Å and two steps have gained under 0.03 eV.", "check_against_measurements": {"summary": "The calculated electron barriers were compared with 84 published values, for cleanly laid metals and a few silicides on 16 semiconductors, and their difference between two semiconductors under one contact was 0.42 eV off (root mean square), or 0.38 eV without two partly finished cases. Diamond, SiC, GaN and ZnO were then set aside, as their barriers had been 0.6 to 1.2 eV off in separate checks of changing the contact, and on the other eleven it was 0.30 eV off, against 0.58 eV for predicting none, with barriers that were 0.16 eV too low on average, and nearly 0.4 eV on ZnS, ZnTe and CdTe. The difference between two contacts on one III–V crystal was worse than predicting none, and so was that between two nitrides or other such compounds on Si or Ge. On Ge, counting a later comparison, six of the seven contacts that were calculated under 0.35 eV measure 0.49 to 0.60. The ordered alloys, InAs, GaSb, AlSb, AlP, BP, BAs, BeTe, CdSe, the polar faces of CdS, compound contacts on any of these but Si and Ge, hole barriers, interface energies and the effect of changing the face are unchecked.", "properties": {"electron barrier": {"bar": "missed, with an error in a change of 0.42 eV, against a bar of 0.40 and 1.50 for predicting no change, once two partly finished cases are counted", "least_change_taken_as_resolved": "0.45 eV"}}, "failed": {"a barrier's change between two contacts on one III–V crystal": "an error in a change of 0.22 eV, against a bar of 0.40 and 0.17 for predicting no change", "a barrier's change between two nitrides or other such compounds on Si or Ge": "an error in a change of 0.36 eV, against a bar of 0.40 and 0.26 for predicting no change"}}, "notes": ["every interface is clean and at 0 K; the search lets the outer 3 to 4 Å of each crystal mix, which for a reactive metal can take up most or all of the contact, as that may be only 11 Å thick", "the search is short and can miss the lowest arrangement, and the barriers have no image lowering or band bending", "the k-mesh is shifted to leave out the zone's centre, so states at a band's very edge aren't sampled; a negative barrier means that the Fermi level lies in the band, and its size is rough", "VASP supplied the band edges' small steps from the k-mesh to the true extrema, and the spin–orbit shift"], "caution": "Some of these results are doubtful; see the notes after them.", "electron_barrier_eV": -0.15, "hole_barrier_eV": 0.69, "hse06_band_gap_eV": 0.54, "interface_energy_J_per_m2": -3.1, "interface_energy_with_no_reservoir_J_per_m2": -2.95, "values_are": "means over the cells", "cells_without_a_result": 0, "barrier_standard_error_eV": 0.14, "barrier_standard_error_is": "from the 0.14 eV by which such a contact's cells usually scatter", "chemical_potentials_against_the_elements_eV": {"Ga": -0.23, "Sb": -0.23, "Sr": 0.0}, "cells": [{"contact_face": "(100)", "contact_strains_percent": [0.5, 0.5], "area_angstrom2": 37.6, "formula": "Ga16Sb19Sr11", "electron_barrier_eV": -0.15, "hole_barrier_eV": 0.69, "interface_energy_J_per_m2": -3.1, "k_mesh": [4, 4, 1], "largest_force_eV_per_angstrom": 0.069, "relaxation_settled": true, "thickest_mixed_layer_angstrom": 6.8, "contact_atoms": 11, "contact_atoms_over_3.6_angstrom_from_the_semiconductors": 0, "structure_from_the_learned_potential": {"lattice_angstrom": [[4.336, 4.336, 0.0], [-4.336, 4.336, 0.0], [-0.158, 1.453, 39.061]], "species": ["Sb", "Sb", "Sr", "Ga", "Ga", "Sr", "Sr", "Sb", "Sb", "Ga", "Ga", "Sb", "Sb", "Ga", "Ga", "Sb", "Sb", "Ga", "Ga", "Sb", "Sb", "Ga", "Ga", "Sb", "Sb", "Ga", "Ga", "Sb", "Sb", "Ga", "Ga", "Sb", "Sb", "Ga", "Ga", "Sr", "Sr", "Sb", "Sb", "Sr", "Sr", "Sb", "Sr", "Sr", "Sr", "Sr"], "cartesian_positions_angstrom": [[3.22, 3.239, -17.868], [-0.714, 2.616, -15.459], [2.727, 3.802, -13.88], [-0.328, 4.864, -13.728], [-2.59, 4.439, -12.744], [-0.122, 2.359, -11.413], [0.085, 6.434, -11.083], [2.248, 4.316, -10.161], [-2.24, 4.448, -9.974], [0.065, 4.32, -8.478], [4.276, 4.347, -8.405], [-0.007, 2.181, -6.906], [0.008, 6.488, -6.915], [-2.168, 2.168, -5.366], [2.168, 2.168, -5.366], [-2.168, 4.336, -3.833], [2.168, 4.336, -3.833], [0.0, 0.0, -2.3], [0.0, 4.336, -2.3], [0.0, 2.168, -0.766], [0.0, 6.504, -0.766], [-2.168, 2.168, 0.766], [2.168, 2.168, 0.766], [-2.168, 4.336, 2.3], [2.168, 4.336, 2.3], [0.0, 0.0, 3.833], [0.0, 4.336, 3.833], [0.0, 2.168, 5.366], [0.0, 6.504, 5.366], [-2.208, 2.199, 6.907], [2.206, 2.197, 6.903], [2.218, 4.358, 8.485], [-2.202, 4.362, 8.479], [0.004, 0.666, 10.181], [0.011, 3.415, 9.765], [-1.888, 6.835, 11.565], [1.829, 6.842, 11.399], [0.028, -0.95, 14.567], [-0.036, 4.294, 12.458], [2.513, 0.822, 15.403], [-2.351, 0.972, 15.021], [0.384, 2.99, 17.059], [-0.633, -0.296, 17.98], [-0.149, 3.53, 20.135], [1.401, 2.021, 23.099], [-3.53, 2.471, 22.414]]}, "structure_relaxed_in_r2scan": {"lattice_angstrom": [[4.336, 4.336, 0.0], [-4.336, 4.336, 0.0], [-0.091, 1.418, 39.117]], "species": ["Sb", "Sb", "Sr", "Ga", "Ga", "Sr", "Sr", "Sb", "Sb", "Ga", "Ga", "Sb", "Sb", "Ga", "Ga", "Sb", "Sb", "Ga", "Ga", "Sb", "Sb", "Ga", "Ga", "Sb", "Sb", "Ga", "Ga", "Sb", "Sb", "Ga", "Ga", "Sb", "Sb", "Ga", "Ga", "Sr", "Sr", "Sb", "Sb", "Sr", "Sr", "Sb", "Sr", "Sr", "Sr", "Sr"], "cartesian_positions_angstrom": [[3.207, 3.216, -17.893], [-0.761, 2.629, -15.6], [2.73, 3.859, -13.859], [-0.337, 4.773, -13.738], [-2.581, 4.422, -12.676], [-0.087, 2.361, -11.324], [0.087, 6.422, -11.08], [2.265, 4.329, -10.117], [-2.236, 4.443, -9.928], [0.059, 4.329, -8.457], [4.285, 4.348, -8.385], [-0.004, 2.182, -6.891], [0.008, 6.491, -6.897], [-2.168, 2.168, -5.366], [2.168, 2.168, -5.366], [-2.168, 4.336, -3.833], [2.168, 4.336, -3.833], [0.0, 0.0, -2.3], [0.0, 4.336, -2.3], [0.0, 2.168, -0.766], [0.0, 6.504, -0.766], [-2.168, 2.168, 0.766], [2.168, 2.168, 0.766], [-2.168, 4.336, 2.3], [2.168, 4.336, 2.3], [0.0, 0.0, 3.833], [0.0, 4.336, 3.833], [0.0, 2.168, 5.366], [0.0, 6.504, 5.366], [-2.21, 2.215, 6.887], [2.208, 2.218, 6.882], [2.214, 4.377, 8.454], [-2.205, 4.384, 8.442], [-0.004, 0.692, 10.084], [0.007, 3.416, 9.708], [-1.908, 6.85, 11.558], [1.822, 6.877, 11.374], [0.021, -1.01, 14.633], [-0.041, 4.331, 12.389], [2.487, 0.802, 15.417], [-2.333, 0.946, 14.943], [0.359, 2.998, 17.053], [-0.666, -0.29, 17.966], [-0.085, 3.453, 20.18], [1.439, 2.028, 23.21], [-3.5, 2.43, 22.432]]}}], "notes_on_the_results": {"notes": ["in cell 1 the two interfaces together are rich in the semiconductor's anions, as the search could choose among a face's endings and add atoms; a real contact with fewer to draw on could have another barrier", "in cell 1 none of the contact's atoms is clear of the semiconductor's, so the Fermi level is the reacted layer's, which needn't be a metal", "at electron barriers under 0.20 eV the Fermi level is inside r²SCAN's own conduction band, whose electrons may hold the barrier up", "in its cell the two crystals have mixed, so the interface isn't abrupt: the barrier there is that of the mixed layer found, and not of the contact's own crystal and face, and the interface energy includes the heat of that reaction, as far as this thin cell and short search let it go", "the search could add or remove atoms at the chemical potentials given, as if from a reservoir, and the interface energy includes what that gained; had the two crystals been their only source, with pure elements left over, the same cells would give −2.95 J/m², or less if those elements reacted in turn", "in cell 1 the thin contact has sheared, changed its structure or lost its order, as most atoms in its middle have left its crystal's sites, and the interface energy includes what that gained", "the calculated gap is 0.2 to 0.4 eV narrower than the measured one"]}, "run_times": ["structure search with the learned potential PET-MAD (46 atoms): 318 s on 16 vCPUs (AMD EPYC).", "r²SCAN relaxation in our DFT code (46 atoms): 58 s on 16 vCPUs (Intel Xeon).", "r²SCAN single point in our DFT code (46 atoms): 234 s on 16 vCPUs (Intel Xeon)."]}